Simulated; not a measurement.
{"material": "amorphous Ti₃₇La₃₆Hf₂₇ oxide", "nominal_atomic_percent": {"Hf": 9.57, "La": 12.77, "O": 64.54, "Ti": 13.12}, "how_its_cells_were_made": "The learned potential PET-MAD-S 1.6 cooled 6 melts of about 99 atoms (starting temperature 4100 to 4500 K) at 90 to 99 K/ps, with its pressure corrected to DFT's, to 45% of their starting temperature, and then to 300 K in a few ps. VASP, in r²SCAN+rVV10 without spin, then relaxed each glass's atoms and volume at 0 K. Springs kept the hot anions from pairing. So fast a quench leaves more disorder than a real glass has, and the composition may really crystallise or unmix.", "cell": "Number 2 of 6. One cell's values scatter about the glass's.", "atoms_in_the_cell": {"Hf": 9, "La": 14, "O": 65, "Ti": 13}, "structure": {"method": "A learned potential's quench, last relaxed in r²SCAN+rVV10 by our DFT code.", "cubic_cell_side_angstrom": 11.121, "positions_angstrom": {"Hf": [[0.19, 9.07, 1.71], [9.43, 5.73, 9.52], [4.44, 5.41, 7.56], [9.13, 2.34, 4.76], [6.24, 7.38, 9.57], [9.64, 3.46, 1.57], [3.65, 2.71, 0.02], [4.28, 1.72, 7.87], [9.14, 9.75, 3.93]], "La": [[5.42, 10.77, 10.15], [2.78, 8.56, 4.39], [0.94, 3.32, 7.29], [1.19, 0.58, 9.98], [8.96, 9.51, 10.22], [7.01, 0.69, 2.02], [1.07, 1.07, 3.54], [6.62, 4.22, 2.94], [3.56, 6.03, 1.65], [8.26, 1.95, 9.11], [6.24, 7.14, 4.84], [6.89, 10.89, 6.36], [9.49, 8.2, 6.91], [10.82, 5.73, 4.43]], "O": [[8.31, 2.51, 2.72], [5.64, 5.44, 9.33], [3.86, 3.55, 7.24], [10.44, 8.16, 3.38], [7.02, 6.81, 2.28], [7.64, 5.92, 10.89], [4.72, 7.94, 2.98], [7.7, 0.3, 10.8], [2.26, 1.28, 7.38], [10.91, 1.51, 5.6], [8.17, 0.46, 4.28], [1.71, 7.71, 1.01], [10.4, 10.73, 2.64], [3.85, 10.55, 7.94], [7.51, 3.6, 5.09], [2.96, 2.95, 4.25], [5.16, 10.12, 1.47], [1.41, 4.6, 5.48], [10.1, 10.11, 5.65], [3.83, 6.24, 5.76], [0.51, 10.34, 7.84], [0.44, 7.23, 6.17], [6.26, 5.49, 6.61], [8.17, 7.38, 8.87], [4.42, 7.59, 11.05], [2.28, 5.68, 8.02], [10.68, 3.04, 3.28], [6.81, 8.61, 11.1], [9.04, 5.19, 2.59], [10.75, 7.06, 8.71], [5.72, 2.17, 3.39], [3.61, 1.21, 9.73], [5.11, 4.24, 0.85], [6.09, 9.17, 8.44], [8.57, 1.49, 6.66], [10.92, 2.55, 0.28], [2.12, 6.19, 3.56], [4.89, 1.14, 5.98], [11.04, 10.07, 11.11], [2.59, 8.62, 6.81], [5.37, 2.97, 9.74], [3.03, 10.17, 11.05], [8.84, 10.41, 8.0], [5.02, 9.0, 5.7], [6.2, 1.0, 8.3], [7.79, 8.85, 5.29], [1.97, 8.29, 9.24], [1.9, 2.94, 9.7], [8.33, 4.45, 8.37], [1.92, 9.99, 2.42], [4.62, 5.08, 3.55], [9.62, 7.88, 0.82], [2.33, 1.42, 1.12], [1.88, 10.61, 5.2], [2.29, 4.34, 0.6], [4.5, 7.31, 8.33], [10.54, 1.51, 8.51], [9.83, 3.99, 5.98], [7.46, 9.48, 2.59], [10.14, 5.16, 0.3], [7.84, 3.31, 0.21], [3.67, 0.33, 3.44], [4.82, 1.32, 0.93], [10.97, 4.44, 9.1], [8.61, 6.28, 5.64]], "Ti": [[3.44, 11.11, 1.61], [2.75, 8.39, 10.8], [1.36, 7.18, 7.82], [10.17, 0.38, 7.01], [3.0, 4.98, 4.66], [6.33, 4.22, 10.6], [4.41, 8.88, 7.4], [2.07, 10.57, 6.97], [6.09, 8.57, 1.78], [8.6, 6.48, 1.3], [0.75, 3.95, 10.66], [8.1, 4.74, 6.45], [4.31, 1.76, 4.36]]}}, "density": {"method": "The volume that VASP's r²SCAN+rVV10 gave after the learned potential's quench.", "known_error": "It was 4% from the measured density (root mean square) in 45 oxide glasses and dense films.", "g_per_cm3": 6.29}, "thermal_conductivity": {"method": "Calculated by the harmonic theory of Allen and Feldman, in r²SCAN+rVV10 without spin, by our plane-wave PAW DFT code. That relaxed the cell's atoms again at its volume, to 0.003 eV/Å, and found its force constants by perturbation theory, at 500 eV and Γ. They were interpolated to 4×4×4 wavevectors, with the long-ranged forces of the Born charges. A mode's diffusivity sums its couplings to the others by the heat flux, and we gave that sum's delta function a Gaussian's standard deviation of 1 meV, which is four spacings of the lower half of the modes. The modes have Bose–Einstein statistics, and the structure is frozen at every temperature. Anharmonicity, the long free paths of sound waves, any electrons' heat and a film's interfaces are left out.", "known_error": "It usually reads low, and it failed its check on films. For about 55 bulk oxide glasses at room temperature, it gave a median 0.8 of the measured value, and 0.65 to 1.1 for eight in ten. About a quarter of those were measured as diffusivities, which we multiplied by our own heat capacities. For 19 oxide and nitride films the median was 0.8 too, but that range was 0.5 to 1.6, and it predicted the changes between one laboratory's films no better than assuming none. In–Zn and In–Ga–Zn oxides read 0.45 to 0.75, and no oxide of Hf or Zr could be checked. Other temperatures are nearly unchecked, and the cold values can be much lower still, as Si₃N₄'s was at 100 K.", "at_300_k_w_per_m_k": 0.782, "along_x_y_and_z_at_300_k_w_per_m_k": [0.811, 0.762, 0.772], "by_temperature_w_per_m_k": {"100 K": 0.387, "150 K": 0.537, "200 K": 0.647, "250 K": 0.726, "300 K": 0.782, "400 K": 0.851, "500 K": 0.89, "600 K": 0.913}}, "dielectric_response": {"method": "Perturbation theory in r²SCAN+rVV10 by our DFT code, on a shifted 2×2×2 mesh, with the ions' part from the harmonic modes at Γ. One soft mode can dominate that part in a cell.", "known_error": "These weren't themselves checked against measurements. In 356 oxide cells both constants were a median 2% above those of a method in VASP, whose static constant erred by about 25% against measured oxides. That one was 1.6 to 1.8 times too high for five of nine films with much La or Zr, and only 0.4 to 0.6 of the four highest measured constants, those of Nb₂O₅, SrTa₂O₆, LaLuO₃ and a bismuth borate.", "electronic_dielectric_constant": 4.53, "static_dielectric_constant": 22.4, "mean_born_charges_e": {"Hf": 5.07, "La": 4.27, "O": -2.54, "Ti": 4.58}}, "run_times": ["r²SCAN+rVV10 relaxation, perturbation theory with a field and Allen–Feldman sums in our DFT code (101 atoms): 754 s on 16 vCPUs (AMD EPYC)."]}